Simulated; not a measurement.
{"formula": "Ba3NiON2", "space_group": "P4/mmm", "property": "infrared spectrum", "method": {"name": "r²SCAN, from the harmonic vibrations at Γ and the Born charges, with those charges from Berry phases, and with the electronic permittivity in PBEsol+U (U = 6.2 eV on Ni)", "program": "dft", "known_error": "In our tests of r²SCAN on 200 measured infrared and Raman lines of 41 crystals, half of the frequencies were within 1.6% and nine in ten within 7%, soft ones worst, but no intensity was compared with a measurement; none of those tests was on a magnet."}, "notes": ["By symmetry, the optical modes are 2A1g + 2Eg, seen in Raman spectra alone; and 4A2u + 4Eu, seen in infrared spectra alone.", "Only a few kinds of bond are examined in naming a mode's motion, so it may also stretch others.", "The magnetic order has less symmetry than the atoms, and the modes are averaged over its domains, so any splitting that it causes is left out.", "The lines are at their harmonic, transverse frequencies. Stability away from Γ wasn't calculated. Intensities are areas, averaged over directions and for a mole of the formula as it's written. A relative one has the largest as 100, and is null where symmetry forbids the line. Brackets give the direction of the field that is absorbed. Only the main shares of the kinetic energy are given.", "The remaining notes are on the crystal's structure and ground state.", "r²SCAN can choose the wrong magnetic order, or give one to a crystal that really has none."], "caution": "Some of these results are doubtful; see the notes after them.", "structure": {"cell": {"a": 4.041, "c": 9.165}, "sites": [["Ba", "1a", 0, 0, 0], ["Ba", "2h", 0.5, 0.5, 0.2937], ["Ni", "1b", 0, 0, 0.5], ["O", "1c", 0.5, 0.5, 0], ["N", "2g", 0, 0, 0.3103]], "relaxed_in": "r²SCAN", "starting_structure": "a calculated one, made by putting other elements into a structure from the Materials Project or the Crystallography Open Database and relaxing it with the learned potential PET-OMat"}, "values": {"infrared_active_lines": 8, "strongest_line_cm-1": 745, "its_intensity_km_per_mol": 1181, "total_intensity_km_per_mol": 5120, "highest_polar_longitudinal_frequency_cm-1": 787, "lines": [{"frequency_cm-1": 55, "symmetry": "Eu (⊥ c)", "relative_intensity": 36, "raman_active": false, "kinetic_energy": "Ba 80%"}, {"frequency_cm-1": 63, "symmetry": "Eg", "relative_intensity": null, "raman_active": true, "kinetic_energy": "Ba 94%"}, {"frequency_cm-1": 93, "symmetry": "Eu (⊥ c)", "relative_intensity": 28, "raman_active": false, "kinetic_energy": "O 85%"}, {"frequency_cm-1": 113, "symmetry": "A2u (∥ c)", "relative_intensity": 25, "raman_active": false, "kinetic_energy": "Ba 64%, Ni 24%"}, {"frequency_cm-1": 126, "symmetry": "A2u (∥ c)", "relative_intensity": 19, "raman_active": false, "kinetic_energy": "Ba 54%, Ni 31%"}, {"frequency_cm-1": 127, "symmetry": "A1g", "relative_intensity": null, "raman_active": true, "kinetic_energy": "Ba 100%"}, {"frequency_cm-1": 129, "symmetry": "Eu (⊥ c)", "relative_intensity": 85, "raman_active": false, "kinetic_energy": "Ni 49%, Ba 34%", "motion": "shifts NiN₂ groups"}, {"frequency_cm-1": 177, "symmetry": "Eg", "relative_intensity": null, "raman_active": true, "kinetic_energy": "N 94%", "motion": "turns NiN₂ groups"}, {"frequency_cm-1": 260, "symmetry": "A2u (∥ c)", "relative_intensity": 85, "raman_active": false, "kinetic_energy": "O 96%"}, {"frequency_cm-1": 263, "symmetry": "Eu (⊥ c)", "relative_intensity": 55, "raman_active": false, "kinetic_energy": "N 75%, Ni 25%", "motion": "bends NiN₂ groups"}, {"frequency_cm-1": 732, "symmetry": "A1g", "relative_intensity": null, "raman_active": true, "kinetic_energy": "N 100%", "motion": "stretches Ni–N symmetrically"}, {"frequency_cm-1": 745, "symmetry": "A2u (∥ c)", "relative_intensity": 100, "raman_active": false, "kinetic_energy": "N 68%, Ni 32%", "motion": "stretches Ni–N antisymmetrically"}]}, "ground_state": {"method": "r²SCAN", "program": "dft", "energy_above_hull_meV_per_atom": 4, "magnetic_order": "antiferromagnetic", "kind_of_order_is_decided_in_this_method": false}, "notes_on_the_results": {"notes": ["HSE06 gave no electronic permittivity. The response to a field didn't converge with the k-points of our usual mesh, and no finer one was run. So PBEsol stood in for HSE06, with a U of 6.2 eV on Ni. In our tests PBEsol+U's value was 8 to 34% above HSE06's in seven magnets, and 81% in one with a narrow gap, so it doesn't compare well with another crystal's in HSE06.", "The second strongest line, at 260 cm⁻¹, is 85% as strong as the strongest, so a small error could make them change places.", "The Born charges, as means over directions and each element's atoms, are 2.85 for Ba, −0.60 for Ni, −2.91 for O and −2.53 for N. A line's dipole needn't follow from the mean Born charges, since their principal values run from 2.25 to 4.36 for Ba, from −1.74 to 1.67 for Ni, from −3.87 to −2.43 for O and from −3.33 to −2.12 for N.", "The remaining notes are on the crystal's structure and ground state.", "The magnetic order is undecided, since the states that were compared may fill their orbitals differently.", "Without a U, the gap in r²SCAN of a compound with moments on an open d shell can be several times too narrow."]}, "run_times": {"this_property": ["r²SCAN finite-difference Γ-point phonons with their ground state, 2 runs (14 atoms, spin-polarised): 1.7 min (72 k-points) and 5.8 min (288 k-points) on 16 vCPUs (AMD EPYC).", "r²SCAN single point with Berry-phase polarisation, 13 runs (14 atoms, 225 k-points, spin-polarised): 12 to 64 s each on 16 vCPUs (AMD EPYC), summing to 8.5 min.", "HSE06 single point (14 atoms, 32 k-points, spin-polarised): 32 s on 16 vCPUs (AMD EPYC).", "HSE06 DFPT permittivity and Born charges with their ground state (14 atoms, 32 k-points, spin-polarised): 41 min on 32 vCPUs (AMD EPYC).", "PBEsol+U single point, 2 runs (14 atoms, spin-polarised): 11 s (32 k-points) and 23 s (120 k-points) on 4 vCPUs (AMD EPYC).", "PBEsol+U single point with band energies (14 atoms, 120 k-points, bands at 55 k-points, spin-polarised): 20 s on 16 vCPUs (AMD EPYC).", "PBEsol+U single point with band energies (14 atoms, 120 k-points, bands at 9 k-points, spin-polarised): 27 s on 4 vCPUs (AMD EPYC).", "PBEsol+U DFPT permittivity and Born charges with their ground state (14 atoms, 72 k-points, further k-points of its own for the field's response, spin-polarised): 66 s on 16 vCPUs (AMD EPYC).", "Together these used 27 vCPU-hours."]}}